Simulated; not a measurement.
{"formula": "IrP3", "space_group": "Im-3", "property": "point defect", "of": {"defect": "P vacancy"}, "method": {"name": "HSE06 supercell at one k-point, with the atoms held where r²SCAN left them after a search in PBEsol, and corrected for its size, with a higher spin's energy counted from its closed shell's by a second code", "program": "VASP 6.6.1, with our DFT code for the band gap and the permittivities, our DFT code for the step to the valence-band top, our DFT code for the energy of a higher spin against its closed shell, and pydefect 0.10.1 for the correction", "known_error": "This sort of defect wasn't checked systematically, but donors' levels deeper than 0.1 eV were 0.3 eV from measured ones on average, and anion vacancies' 0.5 eV. Any check of this hybrid's levels against measurement, here or in the notes, used r²SCAN's step from the supercell's highest filled level to the valence-band top. None was repeated with the hybrid's own step, which is used here. That step is calculated in our DFT code, and is taken to be the same in VASP. None of those checks against measurement had a state whose energy was counted from its closed shell's by a second code, as one is here."}, "caution": "Some of these results are doubtful; see the notes after them.", "structure": {"cell": {"a": 8.043}, "sites": [["Ir", "8c", 0.25, 0.25, 0.25], ["P", "24g", 0, 0.1392, 0.3542]], "relaxed_in": "r²SCAN", "starting_structure": "a calculated one from the Materials Project"}, "values": {"host_band_gap_eV": 0.72, "stable_charges": [0, -1, -2, -3], "transition_levels": [{"charges": "0/-1", "above_valence_band_eV": 0.0, "below_conduction_band_eV": 0.72, "kind": "shallow acceptor"}, {"charges": "-1/-2", "above_valence_band_eV": 0.35, "below_conduction_band_eV": 0.38}, {"charges": "-2/-3", "above_valence_band_eV": 0.58, "below_conduction_band_eV": 0.14}]}, "ground_state": {"method": "r²SCAN", "program": "our DFT code", "energy_above_hull_meV_per_atom": 0, "magnetic_order": "none"}, "notes_on_the_results": {"notes": ["Charges from +3 to −3 were calculated, in a supercell of 64 atoms whose images lie 11.4 Å apart. There, at one mean-value k-point, away from Γ, VASP relaxed 22 defect structures with PBEsol, and then, with r²SCAN, the best at each charge that the defect held. A relaxation stops, often at its first step in the second functional, once it is predicted to gain under 4 meV more in the first or 8 meV in the second, and that gain is counted. One that runs out of steps may have up to 50 meV left. The size correction (after Kumagai and Oba) uses a static permittivity of 15.9.", "VASP then ran HSE06 on four of the defect's structures and on the perfect cell, with the atoms held. Those are the states that were stable in r²SCAN or might become so, and the hybrid hasn't tested any other charge. The valence-band top is the perfect cell's highest level, moved by HSE06's own step from its k-point to the true top, and the gap of 0.7 eV is HSE06's by our DFT code. These values leave out spin–orbit coupling, which widens the ground state's gap by 0.06 eV. The step from the perfect cell's highest filled level to the valence-band top is 1.10 eV, by two HSE06 runs in our DFT code on r²SCAN's structures: the perfect supercell at its one k-point, and the crystal's own cell on a k-mesh. Having only one k-point shifts that level, usually downwards through the exact exchange, and counting the step from it cancels that error.", "As the Fermi level rises through the gap, the defect's charge goes from 0 to −1, then −2, then −3. (0/−1) is shallow: no deeper state of its hole was found, and a hydrogen-like model with a calculated band mass of 0.16 free-electron masses binds it by under 0.01 eV. (−1/−2) lies 0.35 eV above the valence-band top and 0.38 eV below the conduction-band bottom. (−2/−3) lies 0.58 eV above the valence-band top and 0.14 eV below the conduction-band bottom. No positive state was found to be stable in the gap.", "Counting from the valence-band top, the study from r²SCAN's energies, in the same gap, has (0/−1) at 0.02 eV; (−1/−2) at 0.52 eV.", "At a charge of −1, its 2 nearest P (at first 2.24 to 2.35 Å away) move by up to 0.2 Å inwards, and its 2 nearest Ir (at first 2.35 Å away) move about 0.05 Å outwards. At a charge of −2, with one unpaired electron and 50% of the atoms' spin on two Ir, its 2 nearest P (at first 2.24 to 2.35 Å away) move by up to 0.2 Å inwards, and its 2 nearest Ir (at first 2.35 Å away) move about 0.05 Å outwards. At a charge of −3, with two unpaired electrons and 40% of the atoms' spin on two Ir, its 2 nearest P (at first 2.24 to 2.35 Å away) move by up to 0.2 Å inwards, and its 2 nearest Ir (at first 2.35 Å away) move about 0.1 Å outwards.", "Where a closed shell's last filled and first empty orbitals lay close in energy and were at least partly localised, our DFT code relaxed it in r²SCAN both without spin and as a triplet. For the charge of −1, where they lay 0.48 eV apart, the triplet was then relaxed in VASP too, and there it lies 0.03 eV higher than the closed shell. So the spin at −1 is unsure in r²SCAN. For the charge of −3, where they lay 0.29 eV apart, the triplet was then relaxed in VASP too, and there it lies 0.16 eV lower than the closed shell once the spread carriers have moved with the band edges (no higher or lower before), and so takes its place. So the spin at −3 is unsure in r²SCAN. Our DFT code then ran HSE06 on both spins, each held at its own structure in r²SCAN. The higher spin's energy is VASP's for the closed shell plus our DFT code's difference, and its atoms' spins are our DFT code's, by Hirshfeld's partition. In HSE06 the triplet at −1 is 0.06 eV higher than the closed shell. That is too near for HSE06 to settle the spin. In HSE06 the triplet at −3 is 0.09 eV lower than the closed shell, and takes its place. That is too near for HSE06 to settle the spin. No state with opposed spins and no net moment was sought.", "This method can miss carriers that trap themselves on low-spin Co in its oxides, so it may miss one on Ir here, and a shallow level may in truth be deep. That near the conduction-band bottom, and at so high a charge, (−2/−3) may not lie in the gap at all, given the error of the correction for the cell's size.", "Each charge's spin was chosen in PBEsol, unless a triplet was run as above, and at a k-point that splits degenerate levels, so a higher one may be the true one.", "A shallow level's depth isn't the hybrid's own, since the model takes its mass and permittivity from the study in r²SCAN. The charge −2 is stable by only 0.11 eV, which is within this method's error, so it may not be stable at all.", "The remaining notes are on the crystal's structure and ground state.", "In r²SCAN, a gap as narrow as this crystal's is often half the real one, or less."]}, "run_times": {"this_property": ["Our DFT code, r²SCAN single point (16 atoms, 32 k-points): 8 s on 4 vCPUs (AMD EPYC).", "Our DFT code, HSE06 single point with band energies (16 atoms, 4×4×4 k-mesh, bands at 2 k-points): 63 s on 16 vCPUs (AMD EPYC).", "Our DFT code, r²SCAN single point with band energies (16 atoms, 5×5×5 k-mesh, bands at 4 k-points): 10 s on 4 vCPUs (AMD EPYC).", "Our DFT code, r²SCAN DFPT Γ-point phonons, permittivity and Born charges with their ground state (16 atoms, 6×6×6 k-mesh, further k-points of its own for the field's response): 79 s on 16 vCPUs (AMD EPYC).", "pydefect, finite-size charge corrections, 32 runs: 2 to 4 s each on 4 vCPUs, summing to 85 s.", "Our DFT code, r²SCAN relaxation of a supercell's atoms, to compare its spins, 4 runs (63 atoms, 1 k-point): from 2.9 min (4 steps) to 13 min (spin-polarised, 7 steps) on 4 vCPUs (Intel Xeon), summing to 30 min.", "Our DFT code, HSE06 single point of a supercell, to compare its spins, 4 runs (63 atoms, 1 k-point): from 2.1 min to 5.6 min (spin-polarised) on 4 vCPUs (Intel Xeon), summing to 15 min.", "Our DFT code, HSE06 single point of the perfect supercell for the step to the valence-band top (64 atoms, 1 k-point): 20 s on 16 vCPUs (Intel Xeon).", "Our DFT code, HSE06 single point with band edges for the step to the valence-band top (16 atoms, 125 k-points): 42 s on 16 vCPUs (Intel Xeon).", "Its runs, timed or not, include those on the perfect crystal, and the semilocal search for the defect's structures."]}}